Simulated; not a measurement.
{"formula": "HfSb", "space_group": "P2_13", "property": "phonon-limited electrical resistivity", "method": {"name": "Harmonic phonons and their coupling to the electrons by linear response in r²SCAN, without spin–orbit coupling, and then the Boltzmann equation, whose result our own script scales to the converged plasma energy", "program": "dft", "known_error": "In our tests it gave 0.35 to 1.6 times the measured resistivities of 37 compounds, and typically 0.85 times."}, "notes": ["The mesh of phonons stands for a supercell 11 Å wide. The electrons' smearing of 0.4 eV, with which the phonons were calculated, can hide a weak charge-density wave. For the sums over the Fermi surface, the phonons and their coupling were interpolated onto a much denser mesh.", "The wire is a square one along an edge of the cubic cell, whose walls scatter every electron diffusely. Wires in other directions may differ: in our two tests on cubic metals, they gave up to 7% more in NiAl, and about twice as much in ReO₃.", "In our tests on 20 superconductors, λ in r²SCAN was typically 1.5 times the value inferred from experiment.", "The remaining notes are on the crystal's structure and ground state.", "A real form can lie above another if it is made at high pressure or temperature. DFT can also misrank two forms, as r²SCAN puts rutile above anatase, and hcp Co above bcc."], "caution": "Some of these results are doubtful; see the notes after them.", "values": {"resistivity_300K_microohm_cm": 21, "resistivity_rise_300K_percent_per_K": 0.35, "resistivity_77K_microohm_cm": 3.9, "resistivity_of_8nm_wire_along_best_of_three_axes_300K_microohm_cm": 40, "current_weighted_mean_free_path_300K_nm": 8.9, "drude_lifetime_300K_fs": 13, "electronic_thermal_conductivity_by_wiedemann_franz_300K_W_per_m_K": 34, "plasma_energy_eV": 4.1, "root_mean_square_fermi_speed_1e6_m_per_s": 0.6, "states_of_both_spins_at_fermi_level_per_eV_per_atom": 0.4, "electron_phonon_coupling_lambda": 0.31, "transport_electron_phonon_coupling": 0.31, "phonon_energy_below_which_half_of_the_transport_coupling_lies_meV": 14, "phonon_energy_below_which_half_of_the_resistivity_at_77K_lies_meV": 12}, "structure": {"cell": {"a": 5.611}, "sites": [["Hf", "4a", 0.1061, 0.1061, 0.1061], ["Sb", "4a", 0.4068, 0.4068, 0.4068]], "relaxed_in": "r²SCAN", "starting_structure": "a calculated one from the Materials Project"}, "ground_state": {"method": "r²SCAN", "program": "dft", "energy_above_hull_meV_per_atom": 12, "magnetic_order": "none"}, "notes_on_the_results": {"notes": ["In μΩ cm, the resistivity is 1207 times the transport coupling, λ_tr, over the square of the plasma energy in eV, times 0.97 for how fully 300 K excites the phonons, and times 0.99 for the rest: the current favours the states that scatter least, and the bands change within kT of the Fermi level. The rise with temperature and the value at 77 K are by Ziman's formula, which at 77 K lay 10 to 80% above the full Boltzmann equation in our tests.", "The mean free path isn't scaled to the converged plasma energy, and its convergence with the mesh for the Fermi surface wasn't checked. With an eighth of the points on the mesh for the Fermi surface, the resistivity comes out 1% lower, and the wire's differs by 1%. The full mesh's density of states is within 3% of the converged one. The phonons' own mesh wasn't refined.", "The remaining notes are on the crystal's structure and ground state.", "The crystal lies 12 meV per atom above another structure of this formula, one from the Materials Project in space group Cmcm."]}, "run_times": {"this_property": ["r²SCAN single point, 2 runs (8 atoms): 4 s (54 k-points) and 10 s (500 k-points) on 4 vCPUs (AMD EPYC).", "r²SCAN relaxation (8 atoms, 250 k-points, 2 steps): 16 s on 4 vCPUs (Intel Xeon Platinum 8488C).", "r²SCAN DFPT electron–phonon coupling with its ground state, Boltzmann resistivity and Eliashberg equations (8 atoms, 6×6×6 k-mesh, 2×2×2 q-mesh, 16×16×16 fine k- and q-mesh): 8.0 min on 60 vCPUs (AMD EPYC).", "Together these used 8.1 vCPU-hours."]}}